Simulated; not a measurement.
{"formula": "Y2Si2O7", "space_group": "C2/m", "property": "point defect", "of": {"defect": "Mg on Y's site"}, "method": {"name": "r²SCAN supercell at one k-point, searched from several starting structures in PBEsol, corrected for its size, and set against HSE06's band edges", "program": "VASP 6.6.1, with our DFT code for the band edges and the permittivity, and pydefect 0.10.1 for the correction", "known_error": "Twenty-four acceptors' levels were 0.26 eV from measured ones on average, and mostly too deep, and localised holes were up to 0.8 eV too deep; formation energies were 0.5 eV off for Schottky and Frenkel pairs, nearly all in halides, and a like calculation of neutral oxygen vacancies was 0.8 eV off."}, "notes": ["Charges from +1 to −1 were calculated, in a supercell of 66 atoms whose images lie 9.5 Å apart. There, at one mean-value k-point, away from Γ, VASP relaxed eight defect structures with PBEsol, and then, with r²SCAN, the best at each charge that the defect held. A relaxation stops, often at its first step in the second functional, once it is predicted to gain under 4 meV more in the first or 8 meV in the second, and that gain is counted. One that runs out of steps may have up to 50 meV left. The size correction (after Kumagai and Oba) uses a static permittivity of 8.1 to 9.4 by axis.", "The remaining notes are on the crystal's structure and ground state.", "The gap in r²SCAN is typically 20 to 30% too narrow, by our tests."], "caution": "Some of these results are doubtful; see the notes after them.", "structure": {"cell": {"a": 6.884, "b": 8.992, "c": 4.732, "beta": 101.8}, "sites": [["Y", "4g", 0, 0.3065, 0], ["Si", "4i", 0.2179, 0, 0.4128], ["O", "2c", 0, 0, 0.5], ["O", "4i", 0.3798, 0, 0.7144], ["O", "8j", 0.2357, 0.1489, 0.2224]], "relaxed_in": "r²SCAN", "starting_structure": "a measured one from the Crystallography Open Database"}, "values": {"host_band_gap_eV": 6.59, "stable_charges": [0, -1], "further_charges_may_be_stable": true, "transition_levels": [{"charges": "0/-1", "above_valence_band_eV": 1.67, "below_conduction_band_eV": 4.92, "kind": "hole localised at the defect"}], "formation_energy_with_fermi_level_at_valence_band_top_eV": {"0": 1.86, "-1": 3.53}, "formation_energy_with_fermi_level_in_mid_gap_eV": 0.24, "growth_for_these_energies": {"favours_the_defect": "most", "chemical_potentials_from_elements_at_0_K_eV": {"Mg": -5.11, "Y": -8.5}, "in_equilibrium_with": ["O₂ gas at 1000 K and 1 bar", "solid MgSiO₃ from the Materials Project"]}, "unpaired_electrons": {"0": 1, "-1": 0}, "capture_of_a_carrier": {"charge_before": 0, "captures": "electron", "zero_phonon_line_eV": 4.92, "relaxation_energy_eV": 1.47, "mean_phonon_energy_meV": 70, "huang_rhys_factor": 20.9, "classical_barrier_to_nonradiative_capture_eV": 2.03, "emission_peak_if_radiative_eV": 3.45, "emission_width_at_300_K_eV": 0.81}}, "ground_state": {"method": "r²SCAN", "program": "our DFT code", "energy_above_hull_meV_per_atom": 0, "magnetic_order": "none"}, "notes_on_the_results": {"notes": ["Aligned by the mean electrostatic potential, HSE06's valence-band top lies 0.82 eV below r²SCAN's, and its conduction-band bottom 0.33 eV above r²SCAN's, whose gap is 5.44 eV with the supercell's settings. Unless it is said below, a deep level stays put while those edges move, so its depth changes by that edge's shift.", "At the level (0/−1) the hole is localised on a single O (one with 1 Mg, 1 Si and 1 Y neighbours). Its energy is taken from the orbital that it empties, in the distorted cell with that orbital filled, since r²SCAN would spread it out, and moves with the valence-band top from r²SCAN to HSE06. It isn't known whether the defect can turn positive, since no starting structure put a second hole into the first one's distortion.", "At a charge of −1, it has 6 O at 2.13 to 2.27 Å, where Y had 6 O at 2.25 to 2.32 Å. At a charge of 0 the defect has the localised hole. 77% of its orbital is on one O, with 8% on another O nearby. The first O's bond to Si, of 1.61 Å, lengthens by 0.08 Å, its bond to Mg, of 2.14 Å, lengthens by 0.19 Å, and its bond to Y, of 2.23 Å, lengthens by 0.23 Å.", "At a charge of 0 the defect can capture an electron from the conduction-band bottom, which frees 4.92 eV. The atoms then move, by 2.7 amu^½ Å in mass-weighted distance, and give 1.47 eV to phonons, so the emission peaks at 3.45 eV. Of that relaxation, 0.41 eV is the correction for the cell's size, mostly for the ions' polarisation beyond it. The motion and its forces are only those within the cell. By the forces that set off that motion, the phonons' mean energy is 70 meV, and so the Huang–Rhys factor is 21. That makes the band 0.76 eV wide at half its height in the cold, and 0.81 eV at 300 K. The two states' parabolas cross 2.0 eV up, which is the classical barrier to capture without light. Any error in HSE06's gap passes into these energies. Stiff modes rule the phonons' mean energy, so the Huang–Rhys factor is a lower bound. In our tests in GaN, this method's emission peaks were 0.15 to 0.9 eV too low.", "By this method a hole also traps itself in the perfect crystal, by 0.96 eV, so no more than the rest of its depth binds it to the defect.", "With the Fermi level at the valence-band top, the formation energy is 4.00 eV at a charge of +1. By these runs that charge is never stable, and in a larger cell the defect may not keep it.", "O₂ is taken as no richer than at 1000 K and 1 bar, and all else is at 0 K. With the Fermi level less than 3.06 eV below the conduction-band bottom its energy is below zero, so it would form until it had pushed the Fermi level back.", "Only the nearest neighbours are listed, so longer bonds may be left out. HSE06 often makes so wide a gap too narrow, by a few tenths of an eV or, in the widest, by over 2 eV, so levels may lie further from one edge or both than is given, and one just inside the true gap may be missed. The edges' error also passes into the formation energies of charged states, and of those with a shallow or localised carrier."]}, "run_times": {"this_property": ["Our DFT code, r²SCAN single point (11 atoms, 75 k-points): 4 s on 4 vCPUs (AMD EPYC).", "Our DFT code, HSE06 single point with band energies (11 atoms, 36 k-points, bands at 2 k-points): 18 s on 16 vCPUs (AMD EPYC).", "Our DFT code, r²SCAN single point with band energies (11 atoms, 150 k-points, bands at 4 k-points): 4 s on 4 vCPUs (AMD EPYC).", "Our DFT code, r²SCAN DFPT Γ-point phonons, permittivity and Born charges with their ground state (11 atoms, 75 k-points, 75-point k-mesh for the density and further k-points of its own for the field's response): 20 s on 16 vCPUs (AMD EPYC).", "pydefect, finite-size charge corrections, 16 runs: 2 to 3 s each on 4 vCPUs (AMD EPYC), summing to 42 s.", "Its runs, timed or not, include those on the perfect crystal, and any on an element, but not those behind its hull of competing phases."]}}